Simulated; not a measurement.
{"formula": "Nb4Mo3Ru", "space_group": "Pmmm", "property": "electron–phonon coupling and superconductivity", "method": {"name": "Harmonic phonons and their coupling to the electrons by linear response in r²SCAN, without spin–orbit coupling, and then the isotropic Eliashberg equations, with an assumed μ* of 0.13, the conventional value (arXiv:cond-mat/9604124), which we take at the phonons' root mean square energy", "program": "dft", "known_error": "In our tests on 39 superconductors it gave 0.3 to 5.5 times the measured transition temperature, and typically 1.3 times, on 20 its λ was typically 1.5 times the value inferred from experiment, and a few metals that hardly superconduct, or don't, got transitions of up to 12 K."}, "notes": ["The mesh of phonons stands for a supercell 11 Å wide. The electrons' smearing of 0.4 eV, with which the phonons were calculated, can hide a weak charge-density wave. For the sums over the Fermi surface, the phonons and their coupling were interpolated onto a much denser mesh.", "A transition temperature of zero means that none was found down to 0.1 K."], "caution": "Some of these results are doubtful; see the notes after them.", "structure": {"cell": {"a": 3.199, "b": 4.533, "c": 9.083}, "sites": [["Nb", "1a", 0, 0, 0], ["Nb", "1c", 0, 0, 0.5], ["Nb", "2r", 0, 0.5, 0.2515], ["Mo", "1f", 0.5, 0.5, 0], ["Mo", "2s", 0.5, 0, 0.2542], ["Ru", "1h", 0.5, 0.5, 0.5]], "relaxed_in": "r²SCAN", "starting_structure": "a calculated one from the Alexandria database"}, "values": {"electron_phonon_coupling_lambda": 0.3, "lambda_by_the_element_that_moves": {"Nb": 0.14, "Mo": 0.11, "Ru": 0.04}, "three_lowest_branches_share_of_lambda_percent": 15, "most_strongly_coupled_share_of_the_zone_that_gives_half_of_lambda_percent": 45, "superconducting_temperature_K": 0.0, "superconducting_temperature_at_other_mu_star_K": {"0.10": 0.1, "0.16": 0}, "superconducting_temperature_anisotropic_K": 0.0, "sommerfeld_coefficient_with_phonon_enhancement_mJ_per_K2_per_mol_of_formula_units": 13, "states_of_both_spins_at_fermi_level_per_eV_per_atom": 0.52, "plasma_energy_eV": 6.0, "root_mean_square_fermi_speed_1e6_m_per_s": 0.66, "coupling_weighted_logarithmic_mean_phonon_energy_meV": 22, "coupling_weighted_root_mean_square_phonon_energy_meV": 24, "lambda_times_mean_square_phonon_energy_meV2": 170, "phonon_energy_below_which_half_of_lambda_lies_meV": 24, "highest_phonon_energy_meV": 33}, "ground_state": {"method": "r²SCAN", "program": "dft", "energy_above_hull_meV_per_atom": 3, "magnetic_order": "none"}, "notes_on_the_results": {"notes": ["With an eighth of the points on the mesh for the Fermi surface, λ comes out within 1%. The full mesh's density of states is within 3% of the converged one. The phonons' own mesh wasn't refined. At q = (0, 0, 0.5), q = (0, 0.5, 0.5), q = (0.5, 0, 0.5) and q = (0.5, 0.5, 0.5) in the reciprocal axes of the cell that is given, where a distortion would double the primitive cell, the phonons are merely interpolated, so an instability there could be missed."]}, "run_times": {"this_property": ["r²SCAN single point, 2 runs (8 atoms): 8 s (64 k-points) and 25 s (640 k-points) on 4 vCPUs (Intel Xeon).", "r²SCAN relaxation (8 atoms, 288 k-points, 5 steps): 8 s on 16 vCPUs (Intel Xeon).", "r²SCAN DFPT electron–phonon coupling with its ground state, Boltzmann resistivity and Eliashberg equations (8 atoms, 216 k-points, 8-point q-mesh, 4,096-point fine k- and q-mesh): 28 min on 60 vCPUs (Intel Xeon).", "Together these used 28 vCPU-hours."]}}